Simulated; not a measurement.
{"formula": "Y3MgAu2", "space_group": "P4/mmm", "property": "plasma frequency and Fermi velocity", "method": {"name": "r²SCAN", "program": "The DFT code and BoltzTraP2 26.3.1", "known_error": "In our tests on 28 metals, its plasma frequencies missed the measured ones by 13% in the median and were mostly too high, most of all in the magnets Fe and FeSn, at 1.7 and 2.6 times the measured."}, "notes": ["BoltzTraP2 interpolated the bands from 140 irreducible k-points. The sums over the Fermi surface are at 300 K, without spin–orbit coupling. The plasma frequency is Drude's, unscreened. All electrons are taken to have one mean free path λ, which isn't calculated. Correlations that make electrons heavier are left out."], "values": {"plasma_frequency_eV": 4.13, "rms_fermi_velocity_1e5_m_per_s": 4.83, "resistivity_times_mean_free_path_1e-16_ohm_m2": 14.5, "lowest_plasma_frequency_eV": 3.94, "highest_plasma_frequency_eV": 4.23, "resistivity_times_mean_free_path_along_best_axis_1e-16_ohm_m2": 14.4, "resistivity_times_mean_free_path_along_worst_axis_1e-16_ohm_m2": 14.6}, "structure": {"cell": {"a": 3.624, "c": 11.254}, "sites": [["Y", "1a", 0, 0, 0], ["Y", "2g", 0, 0, 0.3116], ["Mg", "1d", 0.5, 0.5, 0.5], ["Au", "2h", 0.5, 0.5, 0.1663]], "relaxed_in": "r²SCAN", "starting_structure": "a calculated one from the Alexandria database"}, "ground_state": {"method": "r²SCAN", "program": "dft", "energy_above_hull_meV_per_atom": 74, "magnetic_order": "none"}, "notes_on_the_results": {"notes": ["The plasma frequency is 4.23 eV in the ab plane and 3.94 along c, with a root mean square of 4.13. On their own k-mesh, these sums have 0.69 states per eV and atom at the Fermi level.", "The resistivity times λ is 14.4 × 10⁻¹⁶ Ω m² in the ab plane and 14.6 along c, with a harmonic mean of 14.5."]}, "run_times": {"this_property": ["r²SCAN single point with band energies, 2 runs (6 atoms, 288 k-points): 15 s (bands at 60 k-points) and 20 s (bands at 140 k-points) on 4 vCPUs (AMD EPYC).", "r²SCAN single point with band energies (6 atoms, 288 k-points, bands at 320 k-points): 15 s on 16 vCPUs (AMD EPYC).", "BoltzTraP2, band interpolation and Boltzmann transport, 2 runs (6 atoms, 5 bands): 7 s (60 irreducible k-points) and 7 s (140 irreducible k-points) on 4 vCPUs (AMD EPYC).", "Together these used 7.3 vCPU-minutes."]}}